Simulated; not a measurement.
{"formula": "RhCu3Ga3", "space_group": "P6_3/m", "property": "Bader charges", "method": {"name": "r²SCAN, with Bader's analysis of the density", "program": "our DFT code", "known_error": "In our tests on over 100 crystals, our DFT code's and VASP's mean charges of an element differed by 0.01 e in the median, and by about 0.3 e at most, in perchlorates, where our DFT code's match a calculation with all the electrons."}, "notes": ["A Bader charge is not an oxidation state: in a salt it's usually smaller, and in an alloy it also counts how the atoms share the space.", "Our own script averages the atoms' charges, and gives any maximum of the density on a bond between two like atoms of a non-metal or metalloid to those atoms.", "Electrons between the atoms, as in an electride, count as an atom's unless the density has a maximum there."], "structure": {"cell": {"a": 7.161, "c": 4.133}, "sites": [["Rh", "2c", "1/3", "2/3", 0.25], ["Cu", "6h", 0.0503, 0.2277, 0.25], ["Ga", "6h", 0.4513, 0.364, 0.25]], "relaxed_in": "r²SCAN", "starting_structure": "a calculated one from the Alexandria database"}, "values": {"mean_charges_e": {"Rh": -0.82, "Cu": -0.05, "Ga": 0.32}, "mean_basin_volumes_Å3": {"Rh": 17.5, "Cu": 11.8, "Ga": 12.9}}, "ground_state": {"method": "r²SCAN", "program": "our DFT code", "energy_above_hull_meV_per_atom": 67, "magnetic_order": "none"}, "run_times": {"this_property": ["Our DFT code, r²SCAN single point with Bader charges (14 atoms, 588 k-points): 20 s on 16 vCPUs (Intel Xeon)."]}}